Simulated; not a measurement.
{"formula": "K3NaTh2O6", "space_group": "C2/c", "property": "dielectric response", "method": {"name": "r²SCAN perturbation theory, at 0 K", "program": "dft", "known_error": "In our tests against measurements, in r²SCAN, electronic permittivities of main-group and closed-shell compounds were typically 4% too high (65 crystals), and static ones under 20 were 4% off (85, mostly measured at room temperature)."}, "notes": ["The indices and the reflectance, at normal incidence, hold well below the gap and above the vibrations, and the polarisability is by Clausius and Mossotti's relation. A single permittivity is a mean over directions, and the single index and the reflectance follow from the mean electronic permittivity. The principal indices are listed lowest first, and the birefringence is their spread.", "Tensors have x along a and y in the plane of a and b, and a Born tensor is that of the atom at its site's listed position, with a row for each direction of the field. An element's sites are numbered in the structure's order.", "The listed frequencies are harmonic, at Γ and transverse, with each degenerate set given once. Stability away from Γ wasn't calculated.", "The values leave out spin–orbit coupling.", "The remaining notes are on the crystal's structure and ground state.", "The gap in r²SCAN is typically 20 to 30% too narrow, by our tests.", "With spin–orbit coupling a gap in r²SCAN is usually too narrow, so it needn't be nearer the real one than the gap without."], "values": {"static_permittivity": 12.7, "electronic_permittivity": 3.19, "ionic_permittivity": 9.5, "refractive_index": 1.79, "principal_refractive_indices": [1.707, 1.823, 1.825], "birefringence": 0.118, "reflectance_below_the_gap": 0.08, "electronic_polarisability_Å3_per_formula_unit": 21.5, "static_permittivity_tensor": [[14.4, 0, -0.02], [0, 14.8, 0], [-0.02, 0, 8.89]], "electronic_permittivity_tensor": [[3.32, 0, 0], [0, 3.33, 0], [0, 0, 2.91]], "born_charges_e": [{"site": "K1", "mean": 1.18, "tensor": [[1.08, -0.07, -0.04], [-0.07, 1.01, -0.06], [-0.04, -0.08, 1.44]]}, {"site": "K2", "mean": 1.17, "tensor": [[1.02, -0.03, 0.02], [-0.03, 1.06, -0.04], [0.02, -0.04, 1.44]]}, {"site": "Na", "mean": 1.04, "tensor": [[1.2, 0, 0], [0, 1.2, 0], [0, 0, 0.73]]}, {"site": "Th1", "mean": 4.59, "tensor": [[5.25, 0, 0.02], [0, 5.29, 0], [0.01, 0, 3.23]]}, {"site": "Th2", "mean": 4.59, "tensor": [[5.26, 0, -0.02], [0, 5.27, 0], [0, 0, 3.23]]}, {"site": "O1", "mean": -2.29, "tensor": [[-1.6, -0.01, 0.39], [0, -3.34, 0], [0.38, 0, -1.92]]}, {"site": "O2", "mean": -2.29, "tensor": [[-2.91, 0.76, -0.19], [0.76, -2.05, -0.34], [-0.19, -0.32, -1.91]]}, {"site": "O3", "mean": -2.29, "tensor": [[-2.9, 0.74, -0.2], [0.75, -2.05, -0.34], [-0.19, -0.33, -1.92]]}], "infrared_active_frequencies_cm-1": [65, 69, 79, 87, 93, 99, 126, 127, 136, 139, 147, 148, 160, 170, 181, 181, 188, 190, 199, 206, 223, 251, 252, 293, 298, 310, 313, 322, 327, 342, 346, 363, 368, 369, 503, 558], "permittivity_that_each_adds": [0.08, 0.26, 0.07, 0.1, 0.08, 0.47, 0.0, 0.0, 0.0, 0.03, 0.47, 0.34, 0.29, 0.11, 0.14, 0.02, 0.02, 0.0, 0.32, 0.02, 0.4, 1.7, 1.73, 0.01, 0.19, 0.8, 0.79, 0.24, 0.09, 0.0, 0.0, 0.63, 0.0, 0.06, 0.0, 0.0], "other_optical_frequencies_cm-1": [40, 42, 79, 80, 114, 116, 121, 145, 149, 153, 158, 160, 165, 185, 188, 195, 204, 216, 251, 253, 287, 292, 311, 315, 324, 326, 342, 346, 368, 370, 495, 498, 558], "highest_polar_longitudinal_frequency_cm-1": 558}, "structure": {"cell": {"a": 6.292, "b": 10.904, "c": 12.613, "beta": 99.54}, "sites": [["K", "4c", 0.25, 0.25, 0], ["K", "8f", 0.2326, 0.0776, 0.4998], ["Na", "4e", 0, 0.9164, 0.25], ["Th", "4e", 0, 0.2506, 0.25], ["Th", "4e", 0, 0.5833, 0.25], ["O", "8f", 0.0991, 0.4166, 0.1517], ["O", "8f", 0.151, 0.2671, 0.6521], ["O", "8f", 0.1503, 0.0995, 0.1527]], "relaxed_in": "r²SCAN", "starting_structure": "a measured one from the Crystallography Open Database"}, "ground_state": {"method": "r²SCAN", "program": "dft", "energy_above_hull_meV_per_atom": 3, "magnetic_order": "none"}, "notes_on_the_results": {"notes": ["Of the 9.50 that the ions add to the mean permittivity, 1.73 comes from the vibration at 252 cm⁻¹ (kinetic energy 82% O and 10% Th), 1.70 from that at 251 cm⁻¹ (81% O and 10% Th) and 0.80 from that at 310 cm⁻¹ (95% O). The lowest vibration that adds 0.1 or more is at 69 cm⁻¹ (91% K), and adds 0.26. The polar vibrations' mean frequency, weighted by what each adds and taken over inverse squares, is 179 cm⁻¹. That leaves out those under 69 cm⁻¹, which together add only 0.08.", "The lowest optical vibration's kinetic energy is 81% Th and 12% O, and the highest one's 100% O.", "The structure's symmetry forbids piezoelectricity."]}, "run_times": {"this_property": ["r²SCAN DFPT Γ-point phonons, permittivity and Born charges with their ground state (24 atoms, 30 k-points, further k-points of its own for the field's response): 64 s on 16 vCPUs (AMD EPYC)."]}}